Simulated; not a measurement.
{"property": "capture of carriers at a defect's level", "host": "Hf₀.₅Zr₀.₅O₂ in hafnia's polar orthorhombic form, with Hf and Zr in alternate (001) planes", "formula": "HfZrO4", "space_group": "Pc", "defect": "N on a site of O next to Sc on a site of Hf", "symbol": "N_O–Sc_Hf", "level": "(+1/0)", "lies_on": "site 2 of O's 4 kinds (2 Hf and 1 Zr at a mean 2.11 Å in the crystal)", "method": "Every value is calculated by DFT, and not measured, in our plane-wave PAW DFT code. Each is under its method's name: the screened hybrid HSE06; DD-r²SCAN, which is r²SCAN with a share of 1/ε∞ = 0.205 of unscreened exact exchange; the middle-range hybrid HISS; or plain r²SCAN, whose gap is too narrow. The cell has 144 sites, on r²SCAN's lattice, with one mean-value k-point and smooth cutoffs centred on 510 eV (HSE06 and HISS) and 540 eV (DD-r²SCAN and r²SCAN). Each charge's start came from a search of many sites, shapes and spins in r²SCAN and HSE06, on an earlier build. HSE06 relaxed those starts. To find two states that a downhill path joins, one charge's structure is then given the other charge and relaxed. Each method relaxed both states at those spins, and followed each along the line through the minima, with closed shells kept unpolarised. Lower electronic states were searched for at both minima's structures, and not at the other points. The points take a looser SCF tolerance than the default, which moved a test's energy by under 0.2 meV. Where the carrier leaves its orbital on the defect, the difference of the two curves is extended as a straight line. Levels have Kumagai and Oba's correction (Phys. Rev. B 89, 195205), and count from that method's own band edges. The ions beyond the cell are added, as a second vibration that a point charge displaces, to the relaxation energies, Huang–Rhys factors, light, barriers and cross-sections. Cross-sections follow Alkauskas, Yan and Van de Walle (Phys. Rev. B 90, 075202), on each method's anharmonic curves. All take HSE06's electron–phonon coupling with the bands within 26 meV of the edge, uncorrected for the cell's charge, and a point charge's Sommerfeld factor at HSE06's harmonic mean mass. That analysis is by our own code. There is no spin–orbit coupling, dispersion term, vibrational entropy or narrowing of the gap by vibrations.", "lab_check": {"result": "This kind missed most of the marks that were set before it was compared with measurements. Only its levels passed. The figures are HSE06's, mostly for Si, Ge and GaN, and no gate oxide or silicon nitride was checked.", "levels": "Passed in HSE06 and DD-r²SCAN, and missed in the other two. 55 of 57 were found, and missed by 0.13 eV on average (10% of the gap), and by up to 0.67. DD-r²SCAN's missed by 0.13, HISS's by 0.18 and r²SCAN's by 0.28. Differences within a host missed by 0.14 eV, which is 90% of their mean size, though those over 0.2 eV had the right sign in 93% of pairs. The only three in oxides (Ga₂O₃ and ZnO) were all about 0.4 eV too shallow (34 to 71% of their depth). HSE06's gaps of GaN and AlN are 8% too narrow, and the other hybrids' 5 to 16% too wide. Oxides' gaps may be further off.", "relaxation_energies": "Missed. 20 were too large by 0.17 eV on average (53% of the measured mean), as an offset and not a factor, and the other hybrids' were larger still. In GaN about 0.07 eV of that comes from how the measured ones are defined. Changes within a host were good to 28%, and those over 0.1 eV had the right sign in 96% of pairs. Ten phonon energies were 37% too low, largely as they leave out the ions beyond the cell.", "light": "Missed. All 16 energies were too low, by 0.45 eV on average (17%; DD-r²SCAN's missed by 12% and HISS's by 11%) and by up to 1.3 in ZnO, though changes over 0.2 eV within a host all had the right sign. Ten widths in GaN were within 11% on average, but their order was unreliable.", "cross_sections": "Missed badly. 30 of 44 got a value. The 16 that release under three times their relaxation energy were off by a median factor of 10, and by up to 10⁵. The other 14 were off by a median factor of about 6,000, and by up to 10¹⁰ or more, nearly all too low, as were all 7 at attractive centres.", "barriers": "Missed. The cross-sections' own had a value for only 11, which missed by 0.02 eV on average, or as much as their size. Of the 16 classical barriers on the curves, 8 were under 0.1 eV, and the rest were 0.12 to 2.3 eV. So a high barrier or a small cross-section here doesn't show that the real capture is slow."}, "known_error": "A random sample, of 69 levels of 25 defects, was repeated in HSE06 in a cell about twice as large, at one k-point. In gaps over 2 eV the levels moved by 0.3% of the gap on average, the relaxation energies by 1.5% of their mean and the barriers by 5% of theirs. In narrower gaps those were 1.3%, 7% and 27%, the last mostly in a few cases. Cross-sections typically moved under twofold, but at worst by over 10⁵ (in Ge). By the later, fuller set of those repeats, about one in nine distances between the minima, and one in seven Huang–Rhys factors, moved by 10% or more. Searching 26 crossings in all coordinates changed their barriers by about 20% of their mean, and lowered 5 by over 0.1 eV. In a small cell, VASP's HSE06 repeated 172 sums of the two relaxation energies to 0.3% of their mean in the wider gaps, and to 0.5% in the narrower. In one more it ended in another electronic state, and was 55% higher. A barrier that rests on an extended curve is rough. Searching 61 defects again, with three times the random moves, found a lower state at 7 of their 183 stable charges (4%).", "definitions": "Q is the mass-weighted distance along the straight line from the higher charge's minimum (x = 0) to the lower's (x = 1). A charge's relaxation energy is its energy at the other's structure above its own minimum. Its phonon energy is from the cell's curvature along Q about that minimum, and its Huang–Rhys factor counts the phonons in its relaxation. A barrier on the curves is the least classical energy at which the two states meet, with the carrier at its band's edge. Tunnelling or a crossing off the line can make a real activation energy far lower, and a repulsive centre's field adds to it. Marcus's is (released − λ)²/4λ, for the mean relaxation energy λ, where the two are within twofold. A capture is inverted if it releases more than the final charge's relaxation energy. Light's energies are vertical ones, between the level and that band's edge. They're given where they lie in the gap and both charges keep the carrier on the defect, and don't show that it glows. A width is at half height, for a Gaussian. It takes one vibration along the line for all those in the cell, and so is narrower than they would give wherever soft and stiff ones both take part. A cross-section is for direct capture by many phonons alone, into one final structure, and is the coefficient over √(3kT/m), with the density-of-states mass. It leaves out capture through excited or hydrogen-like states, other vibrations, Auger capture and light, so a real one can be far larger. The carrier is taken to be in its band, though many oxides trap holes by themselves. A host's atom between the sites, with an empty site beside it, has sometimes just swung aside by about 1 Å, with its bonds whole. A small v is a vacancy.", "notes_with_values_in_HSE06_unless_they_name_another_method": ["In this host HSE06 traps a hole with no defect, about 0.35 eV from its band's edge. So a defect binds one only by as much as its level is deeper than that.", "Some of these results are doubtful; see the notes after them."], "band_gap_eV": {"HSE06": 5.62, "DD-r²SCAN": 6.33, "HISS": 6.49, "r²SCAN": 4.47}, "level_above_valence_band_eV": {"HSE06": 1.96, "DD-r²SCAN": 2.35, "HISS": 2.55, "r²SCAN": 1.21}, "distance_between_the_minima_u½Å": {"HSE06": 2.85, "DD-r²SCAN": 2.87, "HISS": 2.86, "r²SCAN": 2.73}, "longest_move_of_an_atom_Å": {"HSE06": 0.25, "DD-r²SCAN": 0.25, "HISS": 0.24, "r²SCAN": 0.24}, "part_of_each_relaxation_energy_from_ions_beyond_the_cell_eV": 0.29, "states": [{"charge": 1, "net_spin_μB": 1, "structure_in_HSE06": "One Sc lies 0.32 Å from a 7-fold site of Hf, with 6 O at 2.02 to 2.26 Å and 1 N at 2.15 Å. One N lies 0.52 Å from a 3-fold site of O, with 1 O at 1.34 Å, 1 Sc at 2.15 Å, 1 Hf at 2.22 Å and 2 Zr at 2.61 to 2.95 Å. Those two atoms are 2.15 Å apart. Of the host's other atoms, these have drawn apart: Hf–O from 2.14 to 3.15 Å.", "relaxation_energy_eV": {"HSE06": 1.33, "DD-r²SCAN": 1.36, "HISS": 1.42, "r²SCAN": 1.18}, "phonon_energy_meV": {"HSE06": 34, "DD-r²SCAN": 34, "HISS": 35, "r²SCAN": 33}, "Huang_Rhys_factor": {"HSE06": 35.0, "DD-r²SCAN": 35.0, "HISS": 36.0, "r²SCAN": 30.0}}, {"charge": 0, "net_spin_μB": 0, "structure_in_HSE06": "One Sc lies on a 7-fold site of Hf, with 6 O at 2.01 to 2.28 Å and 1 N at 2.21 Å. One N lies 0.42 Å from a 3-fold site of O, with 1 O at 1.49 Å, 1 Hf at 2.14 Å, 1 Sc at 2.21 Å and 2 Zr at 2.23 to 2.82 Å. Those two atoms are 2.21 Å apart. Of the host's other atoms, these have drawn apart: Hf–O from 2.14 to 3.12 Å.", "relaxation_energy_eV": {"HSE06": 1.39, "DD-r²SCAN": 1.43, "HISS": 1.49, "r²SCAN": 1.28}, "phonon_energy_meV": {"HSE06": 37, "DD-r²SCAN": 37, "HISS": 38, "r²SCAN": 36}, "Huang_Rhys_factor": {"HSE06": 34.0, "DD-r²SCAN": 34.0, "HISS": 35.0, "r²SCAN": 31.0}}], "electron_capture": {"reaction": "N_O–Sc_Hf(+1) + e⁻ → N_O–Sc_Hf(0)", "centre": "attractive", "energy_released_eV": {"HSE06": 3.65, "DD-r²SCAN": 3.98, "HISS": 3.94, "r²SCAN": 3.26}, "Marcus's_barrier_eV": {"HSE06": 0.96, "DD-r²SCAN": 1.2, "HISS": 1.06, "r²SCAN": 0.84}, "emitted_light_eV": {"HSE06": 2.26, "DD-r²SCAN": 2.55, "HISS": 2.45, "r²SCAN": 1.98}, "its_width_at_0_K_eV": {"HSE06": 0.56, "DD-r²SCAN": 0.57, "HISS": 0.59, "r²SCAN": 0.55}, "absorbed_light_that_frees_the_carrier_eV": {"HSE06": 4.99, "DD-r²SCAN": 5.34, "HISS": 5.37, "r²SCAN": 4.44}, "doubts_on_the_cross_section": "An attractive centre often captures much faster through its hydrogen-like states.", "direct_multiphonon_cross_section_at_300_K_cm²": {"HSE06": 1.2e-23, "DD-r²SCAN": "under 1e-24", "HISS": 1.5e-24, "r²SCAN": 7.2e-22}, "in_HSE06": {"coupling_eV_per_u½Å": 0.031, "coupling_taken_at": "N_O–Sc_Hf(0)", "Sommerfeld_factor_at_300_K": 9.2, "coefficient_at_300_K_cm³_per_s": 1.1e-16, "cross_section_cm²": {"150 K": "under 1e-24", "450 K": 3.2e-22}, "its_activation_energy_near_300_K_eV": 0.18}}, "hole_capture": {"reaction": "N_O–Sc_Hf(0) + h⁺ → N_O–Sc_Hf(+1)", "centre": "neutral", "energy_released_eV": {"HSE06": 1.96, "DD-r²SCAN": 2.35, "HISS": 2.55, "r²SCAN": 1.21}, "barrier_rests_on_an_extended_curve_in": "HISS", "barrier_on_the_curves_eV": {"r²SCAN": 0.0}, "Marcus's_barrier_eV": {"HSE06": 0.07, "DD-r²SCAN": 0.16, "HISS": 0.21, "r²SCAN": 0.0}, "emitted_light_eV": {"HSE06": 0.63, "DD-r²SCAN": 0.99, "HISS": 1.13}, "its_width_at_0_K_eV": {"DD-r²SCAN": 0.54, "HISS": 0.56}, "absorbed_light_that_frees_the_carrier_eV": {"HSE06": 3.36, "DD-r²SCAN": 3.78, "HISS": 4.04, "r²SCAN": 2.49}, "doubts_on_the_cross_section": "With the coupling at N_O–Sc_Hf(0) instead, HSE06 gives 1.1e-17 cm².", "direct_multiphonon_cross_section_at_300_K_cm²": {"HSE06": 3.3e-20, "DD-r²SCAN": 1.2e-21, "HISS": 4.2e-22, "r²SCAN": 3.9e-19}, "its_range_among_the_hybrids_in_decades": 1.9, "in_HSE06": {"coupling_eV_per_u½Å": 0.0001, "coupling_taken_at": "N_O–Sc_Hf(+1)", "Sommerfeld_factor_at_300_K": 1.0, "coefficient_at_300_K_cm³_per_s": 2.4e-13, "cross_section_cm²": {"150 K": 2.8e-20, "450 K": 4.2e-20}, "its_activation_energy_near_300_K_eV": 0.01}}, "agreement_between_methods": {"the_level_lies": {"in the gap's lower half": "HSE06, DD-r²SCAN, HISS and r²SCAN"}, "the_lower_barrier_on_the_curves_is": {"the hole's": "HSE06, DD-r²SCAN, HISS and r²SCAN"}, "the_electron's_capture_is": {"inverted": "HSE06, DD-r²SCAN, HISS and r²SCAN"}, "the_hole's_capture_is": {"inverted": "HSE06, DD-r²SCAN, HISS and r²SCAN"}, "range_of_λ_among_the_hybrids_as_percent_of_its_mean": 7}, "atoms_in_HSE06": {"orbital_that_takes_the_carrier": "By Löwdin's projections at x = 0.5 and one k-point, which can make like atoms differ, it has 52% on N1 (mostly p), 20% on O1 (mostly p) and 7% on Zr1 (mostly d), and 1% on the half of the atoms that is furthest from the defect.", "bonds_and_near_distances_that_change_most_Å_from_+1_to_0": ["Zr1–N1 2.612 → 2.234", "Zr1–O9 2.173 → 2.371", "O1–N1 1.344 → 1.485", "Zr2–N1 2.951 → 2.825", "Zr2–O1 2.227 → 2.124", "Hf1–O8 2.137 → 2.226"], "columns": "atom | place at x = 0, in Å from the defect's middle | move to x = 1, in Å | moments at x = 0 and 1, in μB | Bader charges likewise", "nearest_atoms": ["Sc1 | -0.65 0.77 0.38 | 0.05 -0.08 -0.01 | 0.01 0.00 | 2.12 2.13", "N1 | 0.65 -0.77 -0.38 | 0.11 0.02 -0.22 | 0.55 0.00 | -0.59 -1.02", "O1 | -0.65 -1.07 -0.55 | -0.04 0.00 -0.06 | 0.24 0.00 | -0.82 -0.95", "O2 | -2.06 1.56 1.59 | 0.02 -0.02 -0.03 | 0.00 0.00 | -1.37 -1.38", "O3 | 0.63 1.91 1.55 | 0.02 -0.02 0.00 | 0.00 0.00 | -1.38 -1.38", "O4 | 0.49 1.86 -1.05 | -0.02 0.06 0.03 | 0.01 0.00 | -1.39 -1.39", "O5 | -2.23 1.48 -1.00 | 0.00 0.01 -0.01 | 0.00 0.00 | -1.39 -1.39", "Hf1 | 2.06 -2.37 0.26 | -0.07 0.08 -0.01 | 0.04 0.00 | 2.74 2.74", "O6 | -0.13 -0.47 2.19 | 0.02 -0.01 -0.01 | 0.02 0.00 | -1.34 -1.35", "Zr1 | 1.69 0.55 -2.38 | -0.09 -0.10 0.10 | 0.05 0.00 | 2.72 2.71", "O7 | 0.44 -3.31 -1.06 | -0.03 -0.05 0.01 | 0.00 0.00 | -1.38 -1.37", "Zr2 | -0.86 -2.28 -2.41 | 0.02 0.03 0.04 | 0.01 0.00 | 2.73 2.73", "O8 | 3.25 -3.62 1.51 | 0.00 0.01 0.00 | 0.00 0.00 | -1.38 -1.39", "O9 | 3.25 1.48 -3.58 | 0.03 0.03 -0.01 | 0.01 0.00 | -1.38 -1.38"]}, "curves_in_HSE06": {"columns": "x | Q in u½Å | the cell's energy in eV above its own minimum, of N_O–Sc_Hf(+1) | of N_O–Sc_Hf(0). Brackets mark a point that the curve leaves out, as one charge's electrons are changing their state there or before it, and a dash one that wasn't obtained.", "points": ["-1.47 | -4.18 | 2.611 | 6.229", "-1.09 | -3.11 | 1.411 | 4.540", "-0.73 | -2.07 | 0.610 | 3.140", "-0.36 | -1.02 | 0.146 | 1.987", "0.00 | 0.00 | 0.000 | 1.108", "0.25 | 0.71 | 0.068 | 0.641", "0.50 | 1.42 | 0.269 | 0.295", "0.75 | 2.14 | 0.598 | 0.077", "1.00 | 2.85 | 1.046 | 0.000", "1.34 | 3.82 | 1.837 | 0.163", "1.64 | 4.68 | (2.663) | 0.633", "1.93 | 5.50 | – | 1.439", "2.20 | 6.27 | – | 2.645"]}, "host_crystal": {"primitive_cell_Å": ["0.0000 5.0511 0.0000", "-0.0077 0.0000 5.0781", "5.2654 0.0000 -0.0080"], "supercell_matrix": [[-2, 1, -1], [1, -2, -1], [-1, -2, 1]], "nearest_image_Å": 12.5, "means_over_directions_in_r²SCAN": {"optical_permittivity": 4.88, "static_permittivity": 23.6, "mean_longitudinal_optical_phonon_meV": 83}, "masses_of_one_band_and_valley_in_HSE06": {"electron": {"density_of_states": 1.8, "harmonic_mean": 1.8}, "hole": {"density_of_states": 2.5, "harmonic_mean": 1.7}}}, "notes_on_the_results": {"notes_with_values_in_HSE06_unless_they_name_another_method": ["This N_O–Sc_Hf(+1) lies 0.11 eV above the lowest that was found at that charge, and so is metastable. The level between the two charges' lowest states is at 2.07 eV from the valence band's edge."]}, "run_times": ["HSE06 relaxation and search for lower electronic states in our DFT code, 4 runs (144 atoms): 29 to 47 s each on one H100.", "HSE06 in our DFT code: both charges' relaxations, the points of both curves, and the searches for lower electronic states (144 atoms): 316 s on one H100.", "HSE06 relaxation of the perfect supercell, and band edges in the primitive cell, in our DFT code (144 atoms): 24 s on one H200.", "HSE06 electron–phonon couplings with the band edges in our DFT code (144 atoms): 146 s on one H100.", "DD-r²SCAN in our DFT code: both charges' relaxations, the points of both curves, and the searches for lower electronic states (144 atoms): 328 s on one H100.", "DD-r²SCAN relaxation of the perfect supercell, and band edges in the primitive cell, in our DFT code (144 atoms): 24 s on one H200.", "HISS in our DFT code: both charges' relaxations, the points of both curves, and the searches for lower electronic states (144 atoms): 410 s on one H100.", "HISS relaxation of the perfect supercell, and band edges in the primitive cell, in our DFT code (144 atoms): 34 s on one H200.", "r²SCAN in our DFT code: both charges' relaxations, the points of both curves, and the searches for lower electronic states (144 atoms): 886 s on 32 vCPUs (Intel Xeon 6975P-C).", "r²SCAN relaxation of the perfect supercell, and band edges in the primitive cell, in our DFT code (144 atoms): 17 s on 32 vCPUs (AMD EPYC)."]}